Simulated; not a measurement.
{"formula": "Ca3Pd3Al", "space_group": "Cmcm", "property": "optical response and colour of a metal", "method": {"name": "r²SCAN", "program": "dft", "known_error": "In our tests on 21 metals, its reflectance near 633 nm missed the measured one by 4 percentage points in the median, but by 19 to 28 in copper, TiN and AuAl₂, and in an earlier test by 38 in VN."}, "notes": ["The spectrum is that of independent particles, without local fields or spin–orbit coupling. The free electrons' damping isn't calculated, but taken as 0.1 eV. The transitions between bands are smeared by 0.1 eV, and their lifetimes, which would smooth peaks and dips, are left out.", "A reflectance is a flat surface's at normal incidence, and the colour is that of its mirror reflection in daylight. They and ε are means over polarisations. The film is free-standing and has that mean ε, and the sunlight is AM1.5G. The sphere is far smaller than the wavelength, and a value for a range is a mean over photon energy.", "The lowest plasmon is taken as the first energy at which ε₁ rises through zero with an ε₂ under 2, or under 5 if that zero is sharp. The strongest peak of energy loss can lie far higher. Over 8 eV ε₁ often grazes zero, so the plasmon can be many eV wide, and another zero could have counted. Its energy hasn't been tested against measurement."], "structure": {"cell": {"a": 4.132, "b": 10.823, "c": 13.98}, "sites": [["Ca", "4c", 0, 0.0099, 0.25], ["Ca", "8f", 0, 0.2885, 0.1059], ["Pd", "4c", 0, 0.7141, 0.25], ["Pd", "8f", 0, 0.4266, 0.5853], ["Al", "4a", 0, 0, 0]], "relaxed_in": "r²SCAN", "starting_structure": "a calculated one from the Alexandria database"}, "values": {"unscreened_plasma_energy_of_free_electrons_eV": 3.6, "least_unscreened_plasma_energy_over_polarisations_eV": 2.59, "polarisation_of_plasmon_and_onset": "along a", "lowest_plasmon_eV": 9.18, "interband_onset_eV": null, "reflectance_percent": {"450 nm": 47, "550 nm": 50, "633 nm": 67, "650 nm": 70}, "permittivity_at_633_nm": {"ε1": -7.7, "ε2": 6.3}, "interband_ε2": {"0.5 eV": 90, "0.75 eV": 57, "1 eV": 30, "1.25 eV": 21, "1.5 eV": 13, "2 eV": 6.0, "3 eV": 5.2, "5 eV": 4.1}, "plasmonic_quality_−ε1/ε2_at_633_nm": 1.2, "colour_CIELAB": {"L*": 78, "a*": 10, "b*": 8, "C*": 13}, "sunlight_absorbed_by_an_opaque_piece_percent": 34, "daylight_through_a_10_nm_film_percent": 51, "width_of_hyperbolic_range_eV": 0.0, "absorption_of_a_small_sphere_in_water_um2_per_um3": {"400 to 700 nm": 37, "700 to 1350 nm": 4.8}, "mean_interband_ε2_from_800_to_2500_nm": 39}, "ground_state": {"method": "r²SCAN", "program": "dft", "energy_above_hull_meV_per_atom": 16, "magnetic_order": "none"}, "notes_on_the_results": {"notes": ["The free electrons' plasma energy is 3.60 eV (4.6 along a, 2.6 along b and 3.3 along c). The plasmon is given for light polarised along a, where the crystal conducts best. That polarisation's ε₁ first rises through zero at 7.21 eV, but with an ε₂ of 2.1 that is too damped to count as a plasmon. With such a loss a zero counts only if its width is under a fifth of its energy, and this one's width is 4.04 eV. The lowest zero that is sharp, or has little loss, is the plasmon at 9.18 eV.", "For light polarised along a, the ε₂ of the transitions between bands is already over 1 at 0.3 eV, the lowest energy that is looked at, so no onset is given. A clear window, in which it stays under 1 just above the plasmon, is looked for only where the plasmon lies under 5 eV.", "At 633 nm, by axis, ε is −8.5 + 7.3i along a, −5.6 + 6.7i along b and −8.9 + 5.0i along c. Depending on the polarisation, it reflects 68% along a, 59% along b and 75% along c, a contrast of 16 points.", "The absorption of a small sphere of it in water has no strong, clear peak between 0.5 and 5 eV, but rises to 98 μm² per μm³ by 5 eV. The sphere's plasmon needs ε₁ near −3.5 and a small ε₂.", "From 2.94 eV to 4.10 eV, ε₁ is negative for one polarisation and positive for another, and that is the widest of several such stretches. But to count as hyperbolic it has to be larger in size than ε₂ in both, and no such range is 0.05 eV wide. Within that stretch it comes nearest at 3.24 eV, where ε is −1.5 + 5.1i along a, 1.4 + 5.8i along b and −0.82 + 5.9i along c."]}, "run_times": {"this_property": ["r²SCAN single point with independent-particle optics (14 atoms, 192 k-points, 238 bands, k·p interpolation between the k-points): 6.0 min on 4 vCPUs (AMD EPYC)."]}}